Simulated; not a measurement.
{"formula": "ZnSbAsO6", "space_group": "P-31c", "property": "electric field gradients and quadrupole couplings", "method": {"name": "r²SCAN", "program": "dft", "known_error": "In our tests on 74 crystals, 83 quadrupole couplings of various elements lay typically 10% from the measured ones, and within 25% four times in five, though small ones can be far off."}, "notes": ["The gradients are for atoms at rest. Vzz is the tensor's principal value of largest size. A coupling is the size of eQVzz/h, for the isotope's tabulated quadrupole moment Q (Stone, IAEA, INDC(NDS)-0833, 2021).", "Spin–orbit coupling is left out, which can move the gradients at and beside Sb. In our tests it moved some heavy elements' by next to nothing, and Bi's in Bi₂Se₃ by over half.", "The remaining notes are on the crystal's structure and ground state.", "The gap in r²SCAN is typically 20 to 30% too narrow, by our tests."], "structure": {"cell": {"a": 4.994, "c": 8.97}, "sites": [["Zn", "2b", 0, 0, 0], ["Sb", "2c", "1/3", "2/3", 0.25], ["As", "2d", "2/3", "1/3", 0.25], ["O", "12i", 0.0215, 0.3685, 0.6347]], "relaxed_in": "r²SCAN", "starting_structure": "a calculated one from the Alexandria database"}, "values": {"sites": {"Zn": {"Vzz_1e21_V_per_m2": -0.41, "asymmetry": 0.0, "isotope": "67Zn", "quadrupole_coupling_size_MHz": 1.21, "highest_NQR_line_MHz": 0.362}, "Sb": {"Vzz_1e21_V_per_m2": 7.12, "asymmetry": 0.0, "isotope": "121Sb", "quadrupole_coupling_size_MHz": 93.4, "highest_NQR_line_MHz": 28.0}, "As": {"Vzz_1e21_V_per_m2": 2.02, "asymmetry": 0.0, "Vzz_axis": "along c", "isotope": "75As", "quadrupole_coupling_size_MHz": 15.2, "highest_NQR_line_MHz": 7.59}, "O": {"Vzz_1e21_V_per_m2": -12.6, "asymmetry": 0.48, "isotope": "17O", "quadrupole_coupling_size_MHz": 7.82, "highest_NQR_line_MHz": 2.25}}}, "ground_state": {"method": "r²SCAN", "program": "dft", "energy_above_hull_meV_per_atom": 53, "magnetic_order": "none"}, "notes_on_the_results": {"notes": ["By Löwdin's projections, As's p orbital along the axis of Vzz holds 0.66 electrons, and the two across it 0.67 each on average. These counts move charge from anions to cations, so they compare only between sites with like neighbours, and to about 0.03 electron. In our tests an imbalance of under 0.2 electron followed the gradient poorly."]}, "run_times": {"this_property": ["r²SCAN single point with electric field gradients (18 atoms, 320 k-points): 17 s on 4 vCPUs (AMD EPYC).", "r²SCAN single point (18 atoms, 320 k-points): 19 s on 4 vCPUs (AMD EPYC).", "Together these used 2.4 vCPU-minutes."]}}